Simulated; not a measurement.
{"material": "amorphous Ge₅S₈₁Te₁₄", "nominal_atomic_percent": {"Ge": 5.0, "S": 81.0, "Te": 14.0}, "how_its_cells_were_made": "A learned potential (a NEP) cooled 6 melts of about 100 atoms (starting temperature 1200 K) at 0.7 K/ps, under 0.3 GPa, and another, PET-MAD, annealed them. VASP, in r²SCAN+rVV10 without spin, then relaxed each glass's atoms and volume at 0 K. The melts were cooled under a load, which was chosen to bring six trial glasses near their measured densities. So fast a quench leaves more disorder than a real glass has, and the composition may really crystallise or unmix.", "cell": "Number 5 of 5. One cell's values scatter about the glass's.", "atoms_in_the_cell": {"Ge": 5, "S": 81, "Te": 14}, "structure": {"method": "A learned potential's quench, last relaxed in r²SCAN+rVV10 by our DFT code.", "cubic_cell_side_angstrom": 14.118, "positions_angstrom": {"Ge": [[7.1, 8.48, 0.8], [12.97, 3.06, 8.11], [5.26, 7.06, 12.61], [2.76, 4.71, 3.76], [12.75, 13.31, 1.8]], "S": [[6.92, 2.81, 1.02], [9.49, 5.28, 5.06], [6.25, 5.77, 5.13], [3.16, 11.71, 7.73], [12.46, 3.45, 3.55], [4.66, 1.7, 7.71], [7.85, 4.75, 8.63], [5.77, 7.59, 5.91], [9.17, 5.14, 11.58], [0.67, 6.49, 5.59], [1.19, 7.47, 3.9], [3.94, 2.29, 12.82], [13.79, 9.77, 7.23], [10.16, 1.7, 8.18], [5.13, 13.52, 12.56], [4.25, 7.11, 0.47], [12.77, 14.05, 7.39], [5.76, 0.04, 2.47], [10.6, 12.92, 2.31], [4.4, 3.36, 4.5], [10.7, 13.91, 7.52], [8.21, 11.69, 10.91], [13.2, 1.64, 6.34], [3.91, 8.26, 11.25], [10.84, 7.26, 13.32], [12.15, 4.97, 7.27], [1.38, 6.32, 11.03], [5.94, 10.0, 3.45], [7.79, 10.12, 4.36], [11.2, 10.16, 3.91], [7.94, 11.74, 5.62], [12.62, 10.03, 11.61], [14.0, 3.17, 11.18], [8.28, 3.71, 10.28], [6.15, 10.44, 1.44], [4.75, 11.59, 12.06], [0.74, 3.42, 9.34], [13.14, 10.39, 3.36], [13.64, 12.0, 0.18], [5.42, 2.33, 9.47], [5.97, 6.68, 1.54], [11.14, 5.48, 8.99], [10.39, 7.22, 1.21], [10.18, 9.02, 8.77], [7.92, 5.97, 3.92], [2.62, 11.51, 4.13], [7.9, 13.37, 9.75], [2.43, 11.47, 2.1], [1.76, 12.72, 11.48], [10.56, 13.49, 4.38], [3.42, 1.54, 4.29], [3.69, 4.13, 12.07], [3.99, 9.84, 8.08], [7.05, 7.91, 7.49], [11.54, 2.16, 9.62], [8.55, 13.47, 4.63], [0.93, 4.47, 5.06], [12.62, 1.13, 0.68], [1.28, 5.47, 0.86], [2.74, 11.34, 12.6], [7.15, 8.22, 12.69], [9.53, 3.24, 4.86], [2.14, 7.93, 12.2], [0.01, 14.06, 3.44], [9.15, 8.84, 1.63], [1.84, 9.63, 1.44], [10.99, 8.79, 5.38], [13.4, 4.99, 0.84], [2.37, 3.92, 1.68], [13.62, 6.29, 11.79], [10.38, 12.55, 13.19], [3.2, 6.91, 3.78], [5.87, 0.1, 7.11], [10.55, 2.84, 3.1], [0.23, 1.15, 11.64], [3.88, 0.87, 2.4], [2.75, 8.42, 7.32], [5.65, 4.92, 11.92], [12.59, 5.32, 2.7], [8.36, 12.28, 12.88], [7.07, 1.65, 2.68]], "Te": [[13.45, 9.7, 0.8], [11.99, 7.46, 10.1], [0.75, 1.43, 13.95], [4.01, 0.72, 10.76], [10.74, 9.96, 13.22], [12.21, 11.93, 10.18], [6.12, 6.5, 9.21], [8.37, 1.78, 13.45], [10.32, 3.62, 13.08], [11.44, 10.38, 7.42], [0.52, 12.41, 5.08], [0.94, 11.8, 9.29], [5.63, 12.67, 8.93], [0.75, 8.0, 8.76]]}}, "density": {"method": "The volume that VASP's r²SCAN+rVV10 gave after the learned potential's quench.", "known_error": "It was about 4% under the measured density in 32 chalcogenide glasses and films.", "g_per_cm3": 2.8}, "thermal_conductivity": {"method": "Calculated by the harmonic theory of Allen and Feldman, in r²SCAN+rVV10 without spin, by our plane-wave PAW DFT code. That relaxed the cell's atoms again at its volume, to 0.003 eV/Å, and found its force constants by perturbation theory, at 300 eV and Γ. They were interpolated to 4×4×4 wavevectors, with the long-ranged forces of the Born charges. A mode's diffusivity sums its couplings to the others by the heat flux, and we gave that sum's delta function a Gaussian's standard deviation of 0.56 meV, which is four spacings of the lower half of the modes. The modes have Bose–Einstein statistics, and the structure is frozen at every temperature. Anharmonicity, the long free paths of sound waves, any electrons' heat and a film's interfaces are left out.", "known_error": "It usually reads low, and it failed its check on changes. For about 35 chalcogenide glasses and films at room temperature, it gave a median of about 0.75 of the measured value, and 0.6 to 1.15 for eight in ten. Most bulk selenides read about 0.7, as did Ge₂Sb₂Te₅, the best-measured film, while one laboratory's films and two Te-rich glasses mostly read high. It followed the changes among bulk Ge–Ga–Se glasses, but among like tellurides it did worse than assuming none. Other temperatures are unchecked, and many such glasses soften or crystallise below 600 K.", "cautions": ["Some of these results are doubtful; see the notes after them."], "at_300_k_w_per_m_k": 0.158, "along_x_y_and_z_at_300_k_w_per_m_k": [0.156, 0.153, 0.164], "by_temperature_w_per_m_k": {"100 K": 0.142, "150 K": 0.151, "200 K": 0.155, "250 K": 0.156, "300 K": 0.158, "400 K": 0.159, "500 K": 0.159, "600 K": 0.16}, "notes_on_the_results": {"cautions": ["In this cell, some interpolated modes away from Γ are imaginary, and are left out."]}}, "dielectric_response": {"method": "Perturbation theory in r²SCAN+rVV10 by our DFT code, on one shifted k-point, with the ions' part from the harmonic modes at Γ. One soft mode can dominate that part in a cell.", "known_error": "These weren't checked against measurements, and defect levels in a quenched cell's gap can inflate them. In 99 chalcogenide cells the electronic constant was a median 6% above that of a method in VASP, and the static one 9%.", "electronic_dielectric_constant": 6.18, "static_dielectric_constant": 10.8, "mean_born_charges_e": {"Ge": 2.53, "S": -0.38, "Te": 1.32}}, "notes_on_the_results": {"remarks": ["One melt gave no relaxation. The relaxation stalled."]}, "run_times": ["r²SCAN+rVV10 relaxation, perturbation theory with a field and Allen–Feldman sums in our DFT code (100 atoms): 604 s on 16 vCPUs (AMD EPYC)."]}